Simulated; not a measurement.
{"formula": "Ni15Cu4Zn", "space_group": "P4/mmm", "property": "Bader charges", "method": {"name": "r²SCAN, with Bader's analysis of the density", "program": "our DFT code", "known_error": "In our tests on over 100 crystals, our DFT code's and VASP's mean charges of an element differed by 0.01 e in the median, and by about 0.3 e at most, in perchlorates, where our DFT code's match a calculation with all the electrons."}, "notes": ["Sites are numbered by element in the order of the structure's list, and are given only where an element's atoms differ by 0.05 e or more.", "A Bader charge is not an oxidation state: in a salt it's usually smaller, and in an alloy it also counts how the atoms share the space.", "Our own script averages the atoms' charges, and gives any maximum of the density on a bond between two like atoms of a non-metal or metalloid to those atoms.", "Electrons between the atoms, as in an electride, count as an atom's unless the density has a maximum there.", "The remaining notes are on the crystal's structure and ground state.", "r²SCAN can give a metal moments that are too large, or that the real one lacks, and can choose the wrong order."], "structure": {"cell": {"a": 3.504, "c": 17.529}, "sites": [["Ni", "1a", 0, 0, 0], ["Ni", "2e", 0, 0.5, 0.5], ["Ni", "2g", 0, 0, 0.2013], ["Ni", "2g", 0, 0, 0.4005], ["Ni", "4i", 0, 0.5, 0.1018], ["Ni", "4i", 0, 0.5, 0.3009], ["Cu", "2h", 0.5, 0.5, 0.2012], ["Cu", "2h", 0.5, 0.5, 0.4004], ["Zn", "1c", 0.5, 0.5, 0]], "relaxed_in": "r²SCAN", "starting_structure": "a calculated one from the Alexandria database"}, "values": {"mean_charges_e": {"Ni": -0.03, "Cu": 0.05, "Zn": 0.32}, "charges_of_unlike_sites_e": {"Ni1": -0.1, "Ni2": -0.02, "Ni3": -0.02, "Ni4": -0.01, "Ni5": -0.06, "Ni6": -0.02}, "mean_basin_volumes_Å3": {"Ni": 10.9, "Cu": 10.5, "Zn": 10.4}}, "ground_state": {"method": "r²SCAN", "program": "our DFT code", "energy_above_hull_meV_per_atom": 48, "magnetic_order": "ferromagnetic"}, "run_times": {"this_property": ["Our DFT code, r²SCAN single point with Bader charges (20 atoms, 968 k-points, spin-polarised): 5.0 min on 16 vCPUs (Intel Xeon)."]}}